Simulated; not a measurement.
{"formula": "Sn2Se3", "space_group": "Cc", "property": "effective masses", "method": {"name": "r²SCAN+rVV10 without spin–orbit coupling or phonons, as the bare bands' conductivity masses, averaged over each edge's carriers at 300 K", "program": "The DFT code and BoltzTraP2 26.3.1", "known_error": "In our tests against HSE06 with spin–orbit coupling, r²SCAN's mean masses were 8% off for the electrons of 12 semiconductors and 13% off for the holes of nine, which were mostly too light."}, "notes": ["A carrier's mass is the harmonic mean over directions.", "The distance to the next band is the least at one k-point, among the states within 0.1 eV of the edge.", "Spin–orbit coupling on its heavy atoms can change the masses markedly.", "Coordinates of k are in the reciprocal axes of the conventional cell."], "caution": "The crystal's structure or ground state is in some doubt; see the notes after the results.", "structure": {"cell": {"a": 7.403, "b": 11.438, "c": 7.873, "beta": 109.79}, "sites": [["Sn", "4a", 0, 0.0203, 0], ["Sn", "4a", 0.0562, 0.3924, 0.0997], ["Se", "4a", 0.2369, -0.026, 0.3203], ["Se", "4a", 0.2689, 0.3539, 0.8898], ["Se", "4a", 0.3139, 0.2902, 0.4459]], "relaxed_in": "r²SCAN+rVV10", "starting_structure": "a calculated one from the Alexandria database"}, "values": {"electron_mass_mₑ": 0.65, "electron_masses_by_direction_mₑ": {"at 4° from c": 0.28, "at 4° from the normal to the bc plane": 1.5, "along b": 2.6}, "electron_density_of_states_mass_mₑ": 1.9, "effective_density_of_conduction_states_at_300_K_per_cm3": 6.6e+19, "conduction_bottom_at": "zone-boundary point k = (0, 1, 0)", "distance_to_the_next_conduction_band_eV": 0.15, "hole_mass_mₑ": 0.68, "hole_masses_by_direction_mₑ": {"at 13° from the normal to the ab plane": 0.4, "at 13° from a": 0.72, "along b": 1.9}, "hole_density_of_states_mass_mₑ": 1.4, "effective_density_of_valence_states_at_300_K_per_cm3": 4e+19, "valence_top_at": "near k = (0.16, 0.96, −0.35)", "distance_to_the_next_valence_band_eV": 0.72}, "ground_state": {"method": "r²SCAN+rVV10", "program": "dft", "energy_above_hull_meV_per_atom": 125, "magnetic_order": "none"}, "notes_on_the_results": {"notes": ["The remaining notes are on the crystal's structure and ground state.", "The crystal's relaxation moved far from the starting structure.", "The crystal's strongest bonds, judged by their lengths, formed chains before its relaxation, and now form a three-dimensional network.", "Another structure of this formula, one built by analogy with a form of Sn₂S₃, in space group Pnma, lies 119 meV per atom below the crystal.", "At its size, the gap in r²SCAN+rVV10 is typically 20 to 40% too narrow, by our tests, and can be under half the real one."]}, "run_times": {"this_property": ["r²SCAN+rVV10 single point with band energies, 6 runs (10 atoms, 84 k-points): from 17 s (bands at 55 k-points) to 66 s (bands at 320 k-points) on 16 vCPUs, summing to 4.2 min.", "r²SCAN+rVV10 single point with band energies (10 atoms, 84 k-points, bands at 2 k-points): 22 s on 4 vCPUs (AMD EPYC).", "BoltzTraP2, band interpolation and Boltzmann transport (10 atoms, 4 bands, 707 irreducible k-points): 32 s on 4 vCPUs (AMD EPYC).", "Together these used 71 vCPU-minutes."]}}